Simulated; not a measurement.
{"formula": "Lu2O3", "space_group": "Ia-3", "property": "Bader charges", "method": {"name": "r²SCAN, with Bader's analysis of the density", "program": "our DFT code", "known_error": "In our tests on over 100 crystals, our DFT code's and VASP's mean charges of an element differed by 0.01 e in the median, and by about 0.3 e at most, in perchlorates, where our DFT code's match a calculation with all the electrons."}, "notes": ["A Bader charge is not an oxidation state: in a salt it's usually smaller, and in an alloy it also counts how the atoms share the space.", "Our own script averages the atoms' charges, and gives any maximum of the density on a bond between two like atoms of a non-metal or metalloid to those atoms.", "The remaining notes are on the crystal's structure and ground state.", "The gap in r²SCAN is typically 20 to 30% too narrow, by our tests."], "caution": "The crystal's structure or ground state is in some doubt; see the notes after the results.", "structure": {"cell": {"a": 10.358}, "sites": [["Lu", "8a", 0, 0, 0], ["Lu", "24d", 0.2831, 0, 0.25], ["O", "48e", 0.0975, 0.1417, 0.6298]], "relaxed_in": "r²SCAN", "starting_structure": "a calculated one from the Materials Project"}, "values": {"mean_charges_e": {"Lu": 2.18, "O": -1.45}, "mean_basin_volumes_Å3": {"Lu": 12.3, "O": 15.0}}, "ground_state": {"method": "r²SCAN", "program": "our DFT code", "energy_above_hull_meV_per_atom": 0, "magnetic_order": "none"}, "notes_on_the_results": {"notes": ["The remaining notes are on the crystal's structure and ground state.", "Learned potentials relaxed some other structures of this formula and put them higher, and DFT didn't calculate them, so one may still be lower."]}, "run_times": {"this_property": ["Our DFT code, r²SCAN single point with Bader charges (40 atoms, 5×5×5 k-mesh): 15 s on 16 vCPUs (AMD EPYC)."]}}